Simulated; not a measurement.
{"material": "amorphous Sn₇₆Mg₁₈Ga₆ oxide", "nominal_atomic_percent": {"Ga": 2.15, "Mg": 6.45, "O": 64.16, "Sn": 27.24}, "how_its_cells_were_made": "The learned potential PET-MAD-S 1.6 cooled 6 melts of about 99 atoms (starting temperature 3200 to 3500 K) at 72 to 210 K/ps, with its pressure corrected to DFT's, to 45% of their starting temperature, and then to 300 K in a few ps. VASP, in r²SCAN+rVV10 without spin, then relaxed each glass's atoms and volume at 0 K. Springs kept the hot anions from pairing. So fast a quench leaves more disorder than a real glass has, and the composition may really crystallise or unmix.", "cells": 6, "density": {"method": "The volume that VASP's r²SCAN+rVV10 gave after the learned potential's quench.", "known_error": "It was 4% from the measured density (root mean square) in 45 oxide glasses and dense films.", "g_per_cm3": 6.07}, "thermal_conductivity": {"method": "Calculated by the harmonic theory of Allen and Feldman, in r²SCAN+rVV10 without spin, by our plane-wave PAW DFT code. That relaxed each cell's atoms again at its volume, to 0.003 eV/Å, and found its force constants by perturbation theory, at 500 eV and Γ. They were interpolated to 4×4×4 wavevectors, with the long-ranged forces of the Born charges. A mode's diffusivity sums its couplings to the others by the heat flux, and we gave that sum's delta function a Gaussian's standard deviation of 1.1 to 1.2 meV, which is four spacings of the lower half of the modes. The modes have Bose–Einstein statistics, and the structure is frozen at every temperature. Anharmonicity, the long free paths of sound waves, any electrons' heat and a film's interfaces are left out.", "known_error": "It usually reads low, and it failed its check on films. For about 55 bulk oxide glasses at room temperature, it gave a median 0.8 of the measured value, and 0.65 to 1.1 for eight in ten. About a quarter of those were measured as diffusivities, which we multiplied by our own heat capacities. For 19 oxide and nitride films the median was 0.8 too, but that range was 0.5 to 1.6, and it predicted the changes between one laboratory's films no better than assuming none. In–Zn and In–Ga–Zn oxides read 0.45 to 0.75, and no oxide of Hf or Zr could be checked. Other temperatures are nearly unchecked, and the cold values can be much lower still, as Si₃N₄'s was at 100 K.", "numerical_tests": "In tests on three to fourteen oxide cells each, other k-points, a higher cutoff or HSE06 moved the value at 300 K by under 2%. Twice the atoms moved Al₂O₃'s by 2%, and SiO₂'s by −1 ± 8%. VASP's force constants, with our own sum, agreed within 3% in two cells.", "at_300_k_w_per_m_k": 0.831, "its_standard_error_over_the_cells": 0.01, "by_cell_at_300_k_w_per_m_k": {"1": 0.793, "2": 0.818, "3": 0.835, "4": 0.87, "5": 0.84, "6": 0.831}, "thermal_diffusivity_at_300_k_mm2_per_s": 0.334, "by_temperature_w_per_m_k": {"100 K": 0.43, "150 K": 0.587, "200 K": 0.698, "250 K": 0.776, "300 K": 0.831, "400 K": 0.899, "500 K": 0.937, "600 K": 0.959}}, "minimum_thermal_conductivity": {"method": "Cahill and Pohl's formula, for comparison, with the speeds of sound from Voigt's averages of VASP's r²SCAN+rVV10 elastic constants. For those a learned potential proposed how the ions follow a strain.", "known_error": "For about 75 oxides and nitrides, the value at 300 K was a median 1.0 times the measured one, and 0.7 to 1.6 for eight in ten. Such cells' Young's moduli average about a fifth under the measured ones, so the speeds are probably a tenth low.", "longitudinal_and_transverse_speeds_km_per_s": [5.48, 2.9], "at_300_k_w_per_m_k": 1.0, "at_high_temperature_w_per_m_k": 1.2}, "thermodynamics": {"method": "Our harmonic sums over the same r²SCAN+rVV10 modes of our DFT code, at constant volume.", "known_error": "They weren't checked against measurements. They leave out anharmonicity, expansion, the glass transition and the configurational entropy.", "heat_capacity_j_per_g_k": {"100 K": 0.163, "150 K": 0.25, "200 K": 0.32, "250 K": 0.372, "300 K": 0.41, "400 K": 0.459, "500 K": 0.486, "600 K": 0.503}, "vibrational_entropy_at_300_k_j_per_k_and_mole_of_atoms": 19.0, "zero_point_energy_mev_per_atom": 69.5}, "vibrations": {"method": "Our sums over the same harmonic r²SCAN+rVV10 modes and Allen–Feldman diffusivities of our DFT code, with the cells pooled. A participation ratio is 1 where all atoms share a mode's energy equally.", "known_error": "They weren't checked against measurements. In four cells of various glasses, VASP's wavenumbers agreed within about 5 cm⁻¹ (root mean square). So small a cell describes the lowest band poorly, and overstates a localised mode's participation ratio.", "columns": ["per cent of the modes", "their mean diffusivity in mm²/s", "per cent of the conductivity at 300 K", "their mean participation ratio at Γ", "per cent of the infrared intensity at Γ, by the Born charges of every cell"], "by_wavenumber_per_cm": {"0 to 50": [1.1, 1.181, 5.0, 0.17, 0.1], "50 to 100": [6.2, 0.565, 13.8, 0.27, 0.9], "100 to 150": [9.5, 0.454, 16.6, 0.3, 1.8], "150 to 200": [9.3, 0.399, 14.0, 0.37, 3.4], "200 to 250": [9.1, 0.341, 11.3, 0.4, 5.4], "250 to 300": [8.4, 0.291, 8.5, 0.39, 9.1], "300 to 350": [7.2, 0.245, 5.7, 0.36, 9.0], "350 to 400": [6.6, 0.216, 4.4, 0.3, 9.4], "400 to 450": [6.1, 0.217, 3.8, 0.28, 9.8], "450 to 500": [6.3, 0.254, 4.3, 0.29, 13.4], "500 to 550": [6.4, 0.264, 4.1, 0.27, 11.4], "550 to 600": [5.5, 0.247, 3.0, 0.26, 8.8], "600 to 650": [5.3, 0.232, 2.4, 0.23, 6.2], "650 to 700": [5.0, 0.202, 1.8, 0.2, 4.9], "700 to 750": [4.4, 0.149, 1.0, 0.14, 3.8], "750 to 800": [2.5, 0.082, 0.3, 0.07, 1.5], "800 to 850": [1.0, 0.028, 0.0, 0.03, 0.8], "850 to 900": [0.2, 0.025, 0.0, 0.02, 0.2], "900 to 950": [0.1, 0.005, 0.0, 0.01, 0.1]}}, "dielectric_response": {"method": "Perturbation theory in r²SCAN+rVV10 by our DFT code, on a shifted 2×2×2 mesh, with the ions' part from the harmonic modes at Γ. One soft mode can dominate that part in a cell, so these are medians over every cell.", "known_error": "These weren't themselves checked against measurements. In 356 oxide cells both constants were a median 2% above those of a method in VASP, whose static constant erred by about 25% against measured oxides. That one was 1.6 to 1.8 times too high for five of nine films with much La or Zr, and only 0.4 to 0.6 of the four highest measured constants, those of Nb₂O₅, SrTa₂O₆, LaLuO₃ and a bismuth borate.", "electronic_dielectric_constant": 4.05, "static_dielectric_constant": 13.7, "mean_born_charges_e": {"Ga": 3.02, "Mg": 2.17, "O": -2.04, "Sn": 4.05}}, "notes_on_the_results": {"remarks": ["1 of the 6 melts showed Bragg peaks at first, and ended amorphous only when cooled again, faster."]}, "run_times": ["r²SCAN+rVV10 relaxation, perturbation theory with a field and Allen–Feldman sums in our DFT code, 6 runs (98 to 100 atoms): 507 to 707 s each on 16 vCPUs (AMD EPYC)."]}